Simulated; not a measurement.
{"material": "amorphous Ta₅₀Ti₄₀Bi₁₀ oxide", "nominal_atomic_percent": {"Bi": 3.12, "O": 68.75, "Ta": 15.62, "Ti": 12.5}, "how_its_cells_were_made": "The learned potential PET-MAD-S 1.6 cooled 6 melts of about 96 atoms (starting temperature 3700 to 4400 K) at 81 to 96 K/ps, with its pressure corrected to DFT's, to 45% of their starting temperature, and then to 300 K in a few ps. VASP, in r²SCAN+rVV10 without spin, then relaxed each glass's atoms and volume at 0 K. Springs kept the hot anions from pairing. So fast a quench leaves more disorder than a real glass has, and the composition may really crystallise or unmix.", "cell": "Number 4 of 6. One cell's values scatter about the glass's.", "atoms_in_the_cell": {"Bi": 3, "O": 66, "Ta": 15, "Ti": 12}, "structure": {"method": "A learned potential's quench, last relaxed in r²SCAN+rVV10 by our DFT code.", "cubic_cell_side_angstrom": 10.806, "positions_angstrom": {"Bi": [[8.74, 9.07, 9.44], [9.97, 3.96, 9.14], [2.08, 5.68, 10.71]], "O": [[5.94, 3.19, 5.53], [5.76, 1.61, 10.76], [7.5, 10.43, 5.18], [4.27, 4.82, 1.27], [9.25, 5.03, 6.49], [1.68, 9.19, 1.22], [7.29, 1.84, 2.13], [5.72, 4.0, 2.99], [8.11, 4.74, 1.64], [6.36, 5.04, 10.38], [8.55, 2.55, 10.52], [3.75, 5.53, 9.35], [8.57, 7.95, 5.07], [9.8, 0.84, 5.72], [3.32, 8.7, 10.28], [2.58, 6.56, 7.15], [2.66, 0.68, 5.02], [10.6, 9.23, 3.61], [7.33, 6.12, 7.77], [6.72, 2.93, 8.42], [1.39, 4.37, 6.37], [7.68, 8.66, 7.34], [8.27, 2.76, 4.4], [0.08, 6.79, 5.88], [5.37, 7.65, 8.97], [10.07, 2.76, 2.34], [4.95, 4.85, 7.39], [1.55, 1.45, 7.08], [3.47, 3.24, 6.47], [5.64, 9.31, 0.87], [5.06, 9.21, 6.8], [10.75, 1.18, 0.51], [7.85, 0.13, 0.37], [9.29, 0.45, 3.01], [10.77, 10.23, 8.92], [1.4, 7.26, 3.01], [7.64, 0.29, 8.32], [3.4, 2.75, 3.86], [0.2, 9.56, 6.49], [2.3, 9.11, 8.02], [5.54, 1.02, 6.77], [4.81, 10.64, 9.14], [8.82, 8.17, 2.35], [0.46, 2.9, 4.74], [4.02, 2.54, 8.77], [9.82, 7.48, 8.19], [0.08, 4.0, 0.31], [1.19, 7.42, 9.75], [3.77, 7.45, 1.86], [7.09, 9.79, 2.72], [3.49, 5.84, 4.07], [7.7, 7.64, 10.73], [2.29, 0.24, 9.91], [2.66, 2.62, 0.37], [2.51, 8.42, 5.23], [1.67, 4.2, 2.34], [10.02, 2.07, 8.29], [1.74, 1.18, 2.53], [4.11, 0.41, 1.26], [10.11, 5.2, 3.73], [1.44, 4.49, 8.95], [3.49, 9.56, 3.15], [10.51, 6.45, 1.28], [6.27, 6.69, 2.13], [5.34, 0.99, 3.39], [10.34, 9.07, 0.29]], "Ta": [[3.44, 4.38, 2.91], [9.91, 4.75, 1.94], [1.3, 9.27, 10.05], [6.11, 0.37, 1.58], [1.35, 8.09, 6.56], [4.17, 9.07, 8.5], [8.76, 7.0, 6.78], [2.88, 4.81, 7.63], [3.73, 1.39, 10.2], [5.76, 5.83, 8.8], [10.78, 0.6, 7.35], [6.45, 2.56, 3.9], [8.7, 9.45, 3.88], [0.05, 8.23, 1.99], [6.67, 10.26, 6.82]], "Ti": [[3.73, 9.1, 1.26], [9.08, 1.35, 1.18], [10.7, 4.93, 5.46], [3.01, 7.63, 3.59], [2.14, 2.41, 5.53], [3.29, 0.65, 3.38], [1.09, 2.37, 1.34], [7.25, 1.67, 9.57], [7.09, 8.16, 1.46], [9.8, 1.85, 4.19], [5.27, 2.74, 7.23], [6.2, 5.07, 1.41]]}}, "density": {"method": "The volume that VASP's r²SCAN+rVV10 gave after the learned potential's quench.", "known_error": "It was 4% from the measured density (root mean square) in 45 oxide glasses and dense films.", "g_per_cm3": 6.54}, "thermal_conductivity": {"method": "Calculated by the harmonic theory of Allen and Feldman, in r²SCAN+rVV10 without spin, by our plane-wave PAW DFT code. That relaxed the cell's atoms again at its volume, to 0.003 eV/Å, and found its force constants by perturbation theory, at 500 eV and Γ. They were interpolated to 4×4×4 wavevectors, with the long-ranged forces of the Born charges. A mode's diffusivity sums its couplings to the others by the heat flux, and we gave that sum's delta function a Gaussian's standard deviation of 1.2 meV, which is four spacings of the lower half of the modes. The modes have Bose–Einstein statistics, and the structure is frozen at every temperature. Anharmonicity, the long free paths of sound waves, any electrons' heat and a film's interfaces are left out.", "known_error": "It usually reads low, and it failed its check on films. For about 55 bulk oxide glasses at room temperature, it gave a median 0.8 of the measured value, and 0.65 to 1.1 for eight in ten. About a quarter of those were measured as diffusivities, which we multiplied by our own heat capacities. For 19 oxide and nitride films the median was 0.8 too, but that range was 0.5 to 1.6, and it predicted the changes between one laboratory's films no better than assuming none. In–Zn and In–Ga–Zn oxides read 0.45 to 0.75, and no oxide of Hf or Zr could be checked. Other temperatures are nearly unchecked, and the cold values can be much lower still, as Si₃N₄'s was at 100 K.", "at_300_k_w_per_m_k": 0.743, "along_x_y_and_z_at_300_k_w_per_m_k": [0.795, 0.675, 0.758], "by_temperature_w_per_m_k": {"100 K": 0.354, "150 K": 0.497, "200 K": 0.605, "250 K": 0.684, "300 K": 0.743, "400 K": 0.818, "500 K": 0.862, "600 K": 0.889}}, "dielectric_response": {"method": "Perturbation theory in r²SCAN+rVV10 by our DFT code, on a shifted 2×2×2 mesh, with the ions' part from the harmonic modes at Γ. One soft mode can dominate that part in a cell.", "known_error": "These weren't themselves checked against measurements. In 356 oxide cells both constants were a median 2% above those of a method in VASP, whose static constant erred by about 25% against measured oxides. That one was 1.6 to 1.8 times too high for five of nine films with much La or Zr, and only 0.4 to 0.6 of the four highest measured constants, those of Nb₂O₅, SrTa₂O₆, LaLuO₃ and a bismuth borate.", "electronic_dielectric_constant": 4.78, "static_dielectric_constant": 22.2, "mean_born_charges_e": {"Bi": 4.42, "O": -2.54, "Ta": 6.16, "Ti": 5.18}}, "run_times": ["r²SCAN+rVV10 relaxation, perturbation theory with a field and Allen–Feldman sums in our DFT code (96 atoms): 553 s on 16 vCPUs (AMD EPYC)."]}